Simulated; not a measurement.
{"formula": "CrCmTeO6", "space_group": "P-31c", "property": "magnetic ground state among collinear orders", "method": {"name": "r²SCAN+U (U = 1 eV on Cr)", "program": "dft", "known_error": "On oxides and halides with a U in our tests, it told rightly whether a magnet has a net moment or is an antiferromagnet in 158 of 184, missed measured ordered moments by 0.3 μB on average, and gave an order to 10 of 11 that really have none."}, "notes": ["The moments are spins alone, and a site's is that within a sphere whose radius is about 0.4 of its atom's shortest bond.", "The values with spin–orbit coupling rest on a further run, with no atom moved and the spins started along c. All the others leave it out.", "Nearly all the compounds of Cm from which the hull is built are copies of like elements' compounds, so a missing competing phase is likelier than usual.", "In our tests on oxides, the gap in r²SCAN with a U missed measured ones by 0.5 eV on average, and was about as often too wide as too narrow."], "caution": "Some of these results are doubtful; see the notes after them.", "values": {"magnetic_order": "ferrimagnetic", "kind_of_order_is_decided_in_this_method": false, "net_moment_μB_per_formula_unit": 4.0, "magnetisation_T": 0.4, "site_moments_μB": {"Cr": -2.42, "Cm": 6.46}, "with_spin_orbit": {"sizes_of_spin_moments_μB": {"Cr": 2.42, "Cm": 6.28}, "net_spin_moment_μB_per_formula_unit": 3.84}, "without_it_on_the_same_k_points": {"sizes_of_spin_moments_μB": {"Cr": 2.42, "Cm": 6.46}, "net_spin_moment_μB_per_formula_unit": 4.0}, "list_of_orders": [{"order": "the ground state's order (spins opposed in all of the Cm–Cr pairs at 3.90 Å, none of the Cr–Cr pairs at 5.16 Å and none at 5.86 Å)", "energy_meV_per_magnetic_atom": -7.2}, {"order": "spins opposed in 2/3 of the Cm–Cr pairs at 3.90 Å, 2/3 of the Cr–Cr pairs at 5.16 Å and 2/3 at 5.86 Å", "energy_meV_per_magnetic_atom": -7.1}, {"order": "spins opposed in half of the Cm–Cr pairs at 3.90 Å, 2/3 of the Cr–Cr pairs at 5.16 Å and 1/3 at 5.86 Å", "energy_meV_per_magnetic_atom": -6.1}, {"order": "parallel spins", "energy_meV_per_magnetic_atom": 0}]}, "structure": {"cell": {"a": 5.157, "c": 10.093}, "sites": [["Cr", "2c", "1/3", "2/3", 0.25], ["Cm", "2b", 0, 0, 0], ["Te", "2d", "2/3", "1/3", 0.25], ["O", "12i", 0.0089, 0.3717, 0.6434]], "relaxed_in": "r²SCAN+U (U = 1 eV on Cr)", "starting_structure": "a guess, made by putting other elements into another crystal's structure, with its cell estimated from like compounds, by learned potentials and a fit to DFT's volumes"}, "ground_state": {"method": "r²SCAN+U", "program": "dft", "energy_above_hull_meV_per_atom": 0}, "notes_on_the_results": {"notes": ["By their coarse meshes of k-points, the list's energies can be several meV off.", "The magnetic order is undecided, since the lowest states are too close to rank with confidence. One of them has opposed spins and no net moment, and the values are for another. Spins are opposed in all of the Cm–Cr pairs at 3.90 Å and in none of the Cm–Cm pairs at 5.05 Å.", "This is the lowest state found from eight collinear starts. The list's distances and energies, per Cr or Cm atom, are from rougher runs with fewer k-points, on the structure relaxed from parallel spins. With the full k-points, and relaxed only where that promised a gain, this state lies 7.2 meV per Cr or Cm atom below parallel spins. Relaxing this order promised next to no gain, so its structure is the one to which the parallel start relaxed. The gap depends on the order: in r²SCAN+U and on the same k-points, another state, with opposed spins and no net moment, has a gap that is 0.13 eV wider. The list leaves out further states, from −5.0 up."]}}